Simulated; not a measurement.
{"step": "Ru(cymene)(tmm)* + O* → Ru(cymene)* + CH2C(CH2)CH2O*", "covered_by": "O*, 12 in the cell, or 7.5 a nm²", "abbreviations": {"tmm": "trimethylenemethane, C4H6", "cymene": "p-cymene, C10H14"}, "face": "Ru(0001)", "about": "Part of a network of reactions for the thermal atomic layer deposition of Ru on itself. The slab was cut from the crystal at rev-vdW-DF2's lattice (a = 2.711, c = 4.276 Å), and is 6.4 Å thick, with its lowest 50% of atoms held. In rev-vdW-DF2's tests of this slab with Cl, CO and an adatom, a finer k-mesh than the energies' moved an energy of adsorption by up to 0.01 eV (0.5%), a wider cell (where the site was the same) by 0.01 eV (0.6%), and more held layers by 0.07 eV (3.3%), where the percentages are of those energies' mean size.", "method": "Plane-wave PAW DFT in our DFT code. rev-vdW-DF2 made the structures and vibrations, from starts that learned potentials proposed, and r²SCAN+rVV10, optB88-vdW and RPBE are single points on those structures. optB88-vdW is close kin to rev-vdW-DF2, so their agreement shows little. RPBE has no dispersion, so it binds large fragments too weakly, to the slab and to each other. A star marks what is adsorbed. Energies are electronic, with no zero-point energy unless they say so. PET-MAD ran with D3 dispersion. The slab is Ru100, with its lowest 50 atoms held, in a cell of 1.59 nm² by 27.5 Å, with a dipole correction. Its k-mesh is 2×2 shifted for structures and 3×3 shifted for energies, which are extrapolated from a Gaussian smearing of 0.2 eV. Each energy had a search for lower electronic states. rev-vdW-DF2's also tested for a magnet, and the other methods have spin only where it found one. In a bond or a structure the slab's atoms are marked (s) and the layer's (l), and z is from the slab's highest atom under the layer alone. Atoms count as bonded within 1.22 times the sum of their covalent radii plus 0.1 Å, and hollows of different stacking aren't told apart. Wavenumbers are with the slab held still, so by the reduced mass the stretch of a bond to one of its atoms is too low, by up to about half where that atom is much the lighter. The layer is held still too, so the stretch of a heavy atom's bond to one of its light atoms can be several times too low. The layer's copies are spectators, and whatever the equation names is added to them. Every structure has that same count, which stay whole on the slab but are arranged anew, and its energy is taken against the layer alone, as its own search arranged it, which needn't be the lowest way. What is added can squeeze the spectators into the rest of a small cell, which can cost more than on a wide face at this coverage. Only a metal atom that is added, bare or in a complex, may bond to spectators, and not if one of its ligands is their like. Any other bond to one counts as another species, and so as another step. Whether such a layer would form, or last at a process's temperature, isn't tested here. Each reactant and product is at its lowest found, in a cell of its own with the whole layer. But Ru(cymene)(tmm)* was sought by landing the free molecule, so a lower form may lie behind a barrier. A path may pass through such a form, and the values still count from the given one.", "the_layer_alone_in_rev-vdW-DF2": {"copies_by_their_bonds": {"O to 3 Ru": 12}}, "search": "The learned potential PET-MAD began 64 scans, and refined the lowest. DFT tried 2 of its lowest paths, and a lower one may exist. Moves between sites, of the spectators too, are taken to be faster than the step.", "known_errors": ["Against 15 barriers of small molecules on Ru, Rh, Ir and NiAl, derived from measurements (three are those of functionals that match molecular beams, one of them RPBE), the mean absolute error was 0.41 eV (46% of the mean size) in rev-vdW-DF2, 0.50 (55%) in r²SCAN+rVV10, 0.35 (39%) in optB88-vdW and 0.16 (18%) in RPBE. On average rev-vdW-DF2 put the 7 from the gas 0.56 eV (77%) too low, the 5 splittings on the surface 0.29 eV (31%) too low and the 3 recombinations 0.28 eV (22%) too high. In rev-vdW-DF2, 29 differences between them of over 0.2 eV (0.87 on average) were 58% off, and 86% had the right sign. So rev-vdW-DF2 missed our pass mark (0.2 eV and 25%, with differences under 50% off and 85% right in sign). RPBE met it. Trends between faces are barely tested. No measured case had a halogen, a precursor or a large ligand, or was on Mo or a silicide.", "In all 26 whole reactions that were checked against tabulated enthalpies (of metal halides, carbonyls and RuO₄), all four methods put the way from the gaseous precursor to the film too far uphill, by a mean 1.6 to 1.9 eV a molecule (47% to 57% of the mean size). Their spread doesn't show this error, and how it's shared among the steps is unknown.", "That check is of clean faces. Among spectators only two values were checked, water's binding among O on Ru and CO's barrier to burning among O on Rh (with 0.44 of a layer, against the measured 0.5), and the mean absolute error was 0.18 eV (20% of the mean size) in rev-vdW-DF2, 0.33 (37%) in r²SCAN+rVV10, 0.18 (21%) in optB88-vdW and 0.27 (30%) in RPBE. These are too few for a pass.", "A lower arrangement may exist. A fragment that is no step's reactant has seldom had such a start.", "Of 161 random states and tops on covered faces, a search twice as long from another seed found one lower by over 0.1 eV for 29 (18%), by 1.12 eV at most, and only a higher one for 25. It found one for 1 of the 2 that had none.", "In 14 random cases with no spin in the narrower cells, VASP's r²SCAN+rVV10 gave the saddles' heights over their two ends within 0.008 eV of this program's on average (1.0% of their mean size), and 0.04 eV at worst."], "outcome": "On the lowest proposed path DFT couldn't converge this step's saddle, so the barrier is only an estimate, which may be too high or too low. The top is no stationary point: DFT relaxed it with its reacting coordinates held where PET-MAD's path was highest, and with springs on any other bond within the adsorbate that was about to part. Its distances from the slab were held too, as a first relaxation slid away from that point or was otherwise unsound. ", "in_rev-vdW-DF2": {"apart": {"Ru(cymene)(tmm)*": "C to 1 Ru (×2)", "O*": "O to 3 Ru"}, "at_the_top": {"bonds_to_the_slab_Å": {"C6–Ru(s)": [2.16], "C9–Ru(s)": [2.15], "O36–Ru(s)": [2.02, 2.02, 2.1]}, "own_bonds_Å": {"Ru1–C5": 2.34, "C2–C5": 1.38, "Ru1–C6": 2.46, "C5–C6": 1.47, "C6–H7": 1.15, "C5–C9": 1.48, "Ru1–C16": 2.2, "C12–C16": 1.5, "Ru1–C17": 2.2, "C16–C17": 1.43, "Ru1–C19": 2.2, "C17–C19": 1.41, "Ru1–C21": 2.2, "C19–C21": 1.43, "C21–C22": 1.51, "C22–C24": 1.53, "C22–C28": 1.54, "Ru1–C32": 2.17, "C21–C32": 1.43, "Ru1–C34": 2.18, "C16–C34": 1.43, "C32–C34": 1.43}, "bader_charge_e": -0.2, "bader_charges_e": {"Ru1": 0.7, "C2": -0.07, "C5": -0.09, "C6": -0.27, "C9": -0.23, "C12": 0.03, "C16": -0.05, "C17": -0.07, "C19": -0.07, "C21": -0.06, "C22": 0.08, "C24": 0.02, "C28": 0.03, "C32": -0.08, "C34": -0.09, "O36": -0.81}, "work_function_eV": {"the_layer_alone": 6.06, "with_it": 3.88}, "to_the_nearest_spectators_Å": ["H11–O(l) 2.07", "H7–O(l) 2.23", "H10–O(l) 2.58"]}}, "notes": ["Some of the clean face's values are from a cell of another width.", "The clean face's top is no saddle.", "Where a top lies below the reactants or the products, the barrier is only the rise to the higher of those."], "run_times": ["a search for a fragment's layers with the learned potential PET-MAD (137 atoms): 3,325 s on 16 vCPUs (AMD EPYC).", "anneals by molecular dynamics, and relaxations with a learned potential, and not DFT (112 atoms): 113 s on one shared H100.", "relaxations with a learned potential, and not DFT (112 atoms): 1 s on one shared H100.", "rev-vdW-DF2 relaxation of a slab in our DFT code, 4 runs (112 atoms): 83 to 99 s each on 16 vCPUs (AMD EPYC).", "rev-vdW-DF2 single point on a slab in our DFT code, with a search for lower electronic states, 3 runs (112 atoms): 66 to 700 s each on 16 vCPUs (AMD EPYC).", "a search for a fragment's poses with the learned potential PET-MAD (135 atoms): 1,266 s on 16 vCPUs (AMD EPYC).", "a search for a step's saddles with the learned potential PET-MAD, 2 runs (136 to 148 atoms): 8,156 to 8,164 s each on 16 vCPUs (AMD EPYC).", "a search for a fragment's poses among spectators with the learned potential PET-MAD (147 atoms): 687 s on 16 vCPUs (AMD EPYC).", "rev-vdW-DF2 search for a saddle and its ends in our DFT code, with the learned potential PET-MAD choosing the steps (148 atoms): 11,112 s on 16 vCPUs (AMD EPYC).", "r²SCAN+rVV10 single point on a slab in our DFT code, with a search for lower electronic states, 2 runs (112 to 148 atoms): 411 to 520 s each on 16 vCPUs (AMD EPYC).", "optB88-vdW single point on a slab in our DFT code, with a search for lower electronic states, 2 runs (112 to 148 atoms): 93 to 228 s each on 16 vCPUs (AMD EPYC).", "RPBE single point on a slab in our DFT code, with a search for lower electronic states, 2 runs (112 to 148 atoms): 111 to 166 s each on 16 vCPUs (AMD EPYC).", "rev-vdW-DF2 relaxation of a held top in our DFT code, with the learned potential PET-MAD choosing the steps (148 atoms): 275 s on 16 vCPUs (AMD EPYC).", "a run of our DFT code that needed more memory (148 atoms): 603 s on 16 vCPUs (AMD EPYC).", "rev-vdW-DF2 single point on a slab in our DFT code, with a search for lower electronic states (148 atoms): 672 s on 32 vCPUs (AMD EPYC).", "rev-vdW-DF2 force constants of an adsorbate by finite differences in our DFT code, 6 runs (148 atoms): 1,781 to 3,126 s each on 16 vCPUs (AMD EPYC)."]}